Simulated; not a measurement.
{"formula": "Fr2Na3Cl5", "space_group": "Immm", "property": "relaxed structure and formation energy", "method": {"name": "r²SCAN+rVV10", "program": "dft", "known_error": "On compounds with a large volume per atom in our tests, it missed measured formation enthalpies by 0.06 eV per atom and volumes by 1.7% on average."}, "notes": ["A learned potential took the relaxation's first steps, and DFT finished it. No distortion of lower symmetry was looked for, except any that an order of spins or orbitals brings, so the crystal may be unstable against one.", "The values with spin–orbit coupling rest on a further run, with no atom moved. All the others leave it out.", "The hull is built from a list of measured and predicted phases of these elements, in the same method. Most of those were relaxed by a learned potential and then loosely by DFT, which in a few left the potential's cell as it was.", "A label such as Na1 counts that element's sites, in the structure's order.", "The formation energy is relative to bcc Fr (a calculated form, as the solid has never been made), bcc Na and Cl₂ molecules.", "Our list of phases has no other structure of this formula, so none was compared.", "Nearly all the compounds of Fr from which the hull is built are copies of like elements' compounds, so a missing competing phase is likelier than usual.", "Francium has no stable isotope, so this crystal is radioactive.", "The gap of a halide in r²SCAN+rVV10 is typically 25 to 35% too narrow, by our tests."], "structure": {"cell": {"a": 4.581, "b": 5.508, "c": 24.88}, "sites": [["Fr", "4i", 0, 0, 0.3885], ["Na", "2a", 0, 0, 0], ["Na", "4i", 0, 0, 0.2159], ["Cl", "2d", 0.5, 0, 0.5], ["Cl", "4i", 0, 0, 0.108], ["Cl", "4j", 0.5, 0, 0.2742]], "relaxed_in": "r²SCAN+rVV10", "before_relaxation": {"source": "a guess, made by putting other elements into another crystal's structure, with its cell estimated from like compounds, by learned potentials and a fit to DFT's volumes", "space_group": "Immm", "cell": {"a": 4.578, "b": 5.573, "c": 25.215}, "sites": [["Fr", "4i", 0, 0, 0.3896], ["Na", "2a", 0, 0, 0], ["Na", "4i", 0, 0, 0.2158], ["Cl", "2d", 0.5, 0, 0.5], ["Cl", "4i", 0, 0, 0.1076], ["Cl", "4j", 0.5, 0, 0.2771]]}}, "values": {"formation_energy_eV_per_atom": -2.132, "energy_above_hull_meV_per_atom": 63, "band_gap_eV": 4.69, "gap_is_direct": true, "least_direct_gap_eV": 4.69, "density_g_per_cm3": 3.66, "volume_Å3_per_atom": 31.39, "magnetic_order": "none", "formation_energy_with_spin_orbit_eV_per_atom": -2.132, "band_gap_with_spin_orbit_eV": 4.62, "least_direct_gap_with_spin_orbit_eV": 4.62, "dimensions_of_bonding": 3, "is_polar": false, "nearest_neighbours_Å": {"Na–Cl": 2.69, "Fr–Cl": 3.58}, "neighbours": {"Fr": "8 Cl (4 at 3.58, 2 at 3.60 and 2 at 3.65 Å) [FrCl₈ cube]", "Na1": "4 Cl (2 at 2.69 and 2 at 2.75 Å) [NaCl₄ square]", "Na2": "5 Cl (1 at 2.69, 2 at 2.71 and 2 at 2.77 Å) [NaCl₅ trigonal bipyramid]", "Cl1": "2 Na at 2.75 Å (180° apart) and 4 Fr at 3.60 Å", "Cl2": "2 Na at 2.69 Å (180° apart) and 4 Fr at 3.58 Å", "Cl3": "4 Na (2 at 2.71 and 2 at 2.77 Å) and 2 Fr at 3.65 Å"}, "shortest_distances_of_other_pairs_Å": {"Na–Na": 3.96}, "lowest_mixture_of_other_formulas": [{"formula": "NaCl", "space_group": "Fm-3m", "share_of_atoms": 0.6, "formation_energy_eV_per_atom": -2.147, "structure_is_from": "the Materials Project"}, {"formula": "FrCl", "space_group": "Pm-3m", "share_of_atoms": 0.4, "formation_energy_eV_per_atom": -2.266, "structure_is_by_analogy": true}], "energy_above_that_mixture_meV_per_atom": 63}, "notes_on_the_results": {"notes": ["Through its 4 Cl, Na1 shares corners with 4 Na (Na–Cl–Na 180°). Through its 5 Cl, Na2 shares edges with 4 Na, and corners with 5 Na (Na–Cl–Na 115 to 180°). That count leaves out Fr.", "The relaxed crystal is itself among the listed phases, one built by analogy with a form of Cs₂Na₃Cl₅.", "No moments survive from a start with parallel spins.", "The band gap is direct, at Γ. The valence bands are as high at a point near k = (0, 0.25, 1), to within 0.01 eV. Here k is in the reciprocal axes of the conventional cell."]}, "run_times": {"relaxation_and_ground_state": ["The learned potential PET-MAD, first guess at the structure, which DFT may not use (10 atoms): 8 s on 4 vCPUs (AMD EPYC).", "r²SCAN+rVV10 single point, 3 runs (10 atoms): from 31 s (25 k-points) to 63 s (128 k-points) on 4 vCPUs (Intel Xeon), summing to 2.5 min.", "r²SCAN+rVV10 relaxation (10 atoms, 25 k-points, 5 steps): 2.5 min on 4 vCPUs (Intel Xeon).", "r²SCAN+rVV10 single point with band energies (10 atoms, 35 k-points, bands at 50 k-points): 18 s on 16 vCPUs (Intel Xeon).", "r²SCAN+rVV10 single point with band energies (10 atoms, 35 k-points, bands at 16 k-points): 31 s on 4 vCPUs (Intel Xeon).", "r²SCAN+rVV10+SOC single point with band energies (10 atoms, 25 k-points, bands at 9 k-points): 40 s on 16 vCPUs (Intel Xeon).", "Together these used 38 vCPU-minutes."]}}